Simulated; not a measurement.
{"formula": "Cs4K2BiP", "space_group": "P-6m2", "property": "orbital make-up of the electronic states", "method": {"name": "r²SCAN+rVV10, with Löwdin's projections of the states", "program": "our DFT code", "known_error": "In our tests on 61 crystals, our DFT code and VASP agreed within 0.05 eV on a centre and 1 point on a share nine times in ten, but another choice of orbitals often changes a share by 10 to 60% of itself, and typically moves a centre by 0.1 eV, or by 0.3 for an early metal's d and 0.7 for a metal's p."}, "notes": ["Our DFT code projects the states on free atoms' orbitals, made orthogonal by Löwdin's method, and our own script averages over energy, so counts and shares are approximate.", "A shell's centre is the mean energy of the middle 80% of its filled states, over all its element's atoms, and its marks are the means around their 10% and 90% points. Its count includes its share of the bonds, so a formally empty shell has one too.", "Energies are from the valence-band top, and states are counted down to −17 eV. A shell may have gaps between its marks, so its centre is a mean and needn't be a level. Weight in a distant band can pull a mark far out, and the centre too.", "The shares of the highest filled and the lowest empty state are means over any states that are degenerate with them. Those within 0.3 eV can differ, since a flatter band nearby can outweigh that state.", "The empty d shell of Cs isn't projected on, so the other atoms' shares take in part of that weight.", "These states are calculated without spin–orbit coupling, which would split Bi 6p and Cs 5p, and could mix or swap the make-up of the band edges.", "The remaining notes are on the crystal's structure and ground state.", "The ground state's two gaps alone don't show whether spin–orbit coupling has inverted the bands.", "Without spin–orbit coupling, the gap in r²SCAN+rVV10 of a compound of Pb, Bi or Po can be far wider than the real one, as it is in PbTe and Bi₂Te₃.", "With spin–orbit coupling a gap in r²SCAN+rVV10 is usually too narrow, unless the bands are inverted, so it needn't be nearer the real one than the gap without."], "caution": "Some of these results are doubtful; see the notes after them.", "structure": {"cell": {"a": 6.042, "c": 11.669}, "sites": [["Cs", "2g", 0, 0, 0.3417], ["Cs", "2h", "1/3", "2/3", 0.1767], ["K", "1e", "2/3", "1/3", 0], ["K", "1f", "2/3", "1/3", 0.5], ["Bi", "1a", 0, 0, 0], ["P", "1d", "1/3", "2/3", 0.5]], "relaxed_in": "r²SCAN+rVV10", "starting_structure": "a calculated one from the Open Quantum Materials Database"}, "values": {"filled_shells": {"Cs 5p": {"electrons_per_atom": 6.0, "centre_eV": -9.95, "lower_mark_eV": -10.4, "upper_mark_eV": -9.4}, "K 3p": {"electrons_per_atom": 6.0, "centre_eV": -15.0, "lower_mark_eV": -15.3, "upper_mark_eV": -14.8}, "Bi 6s": {"electrons_per_atom": 1.8, "centre_eV": -8.94, "lower_mark_eV": -10.0, "upper_mark_eV": -8.8}, "Bi 6p": {"electrons_per_atom": 4.8, "centre_eV": -0.43, "lower_mark_eV": -0.8, "upper_mark_eV": -0.1}, "P 3p": {"electrons_per_atom": 4.7, "centre_eV": -0.33, "lower_mark_eV": -0.7, "upper_mark_eV": -0.1}}, "shares_within_0.3_eV_of_the_valence_band_top_percent": {"P 3p": 52, "Bi 6p": 35, "the rest": 13}, "shares_within_0.3_eV_of_the_conduction_band_bottom_percent": {"Bi 6s": 6, "Bi 6p": 6, "P 3p": 6, "the rest": 81}, "shares_of_the_highest_filled_state_percent": {"Bi 6p": 54, "P 3p": 40, "the rest": 6}, "shares_of_the_lowest_empty_state_percent": {"Bi 6s": 8, "the rest": 92}}, "ground_state": {"method": "r²SCAN+rVV10", "program": "our DFT code", "energy_above_hull_meV_per_atom": 25, "magnetic_order": "none"}, "notes_on_the_results": {"notes": ["The highest energy at which Cs 5p holds most of the states is −9.41 eV, and the next band begins 0.45 eV above that. The highest energy at which K 3p holds most of the states is −14.81 eV, and the next band begins 4.10 eV above that.", "The rest of the states lies in shells that aren't named, such as most elements' outer s, or in no orbital, as between the atoms. At the conduction-band bottom it is so large that the named shells are a poor description. Most metals' empty p shells aren't projected on, so their neighbours' counts and shares take in part of that weight."]}, "run_times": {"this_property": ["Our DFT code, r²SCAN+rVV10 single point with density of states (8 atoms, 108 k-points, 605-point k-mesh for the density of states): 29 s on 16 vCPUs (Intel Xeon)."]}}